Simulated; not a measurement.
{"formula": "LiErP4O12", "space_group": "C2/c", "property": "band gap under pressure", "method": {"name": "r²SCAN, from cells of slightly less and more volume with the shape and atoms relaxed, at 0 K", "program": "our DFT code", "known_error": "In our tests of r²SCAN on nine mostly stiff crystals without moments, the gap's dE/d ln V was on average 1.0 eV from the measured one and its dE/dP 7 meV per GPa, though a soft crystal's error per GPa can be many times that; none of those tests used our PAW files with 4f in the core."}, "notes": ["With 4f held in the core, the band edges are those of the other electrons, and the real crystal may have a 4f level between them.", "The remaining notes are on the crystal's structure and ground state.", "Er is calculated as trivalent, with its 4f electrons held in the core, so their moment and levels are left out. Its PAW file is pslibrary's, regenerated with an added f projector that was set by agreement with VASP.", "The gap in r²SCAN is usually too narrow, but the 4f levels that are left out, above all Pr's and Tb's, can really lie inside a wide gap, and make the real one narrower still."], "caution": "The crystal's structure or ground state is in some doubt; see the notes after the results.", "structure": {"cell": {"a": 16.163, "b": 7.006, "c": 9.51, "beta": 125.93}, "sites": [["Li", "4e", 0, 0.2075, 0.25], ["Er", "4e", 0, 0.7039, 0.25], ["P", "8f", 0.1368, 0.051, 0.6155], ["P", "8f", 0.1453, 0.352, 0.1933], ["O", "8f", 0.0645, 0.0023, 0.4265], ["O", "8f", 0.0687, 0.4198, 0.2215], ["O", "8f", 0.1122, 0.2156, 0.6838], ["O", "8f", 0.1274, 0.3831, 0.0229], ["O", "8f", 0.1554, 0.1274, 0.2341], ["O", "8f", 0.2454, 0.076, 0.6494]], "relaxed_in": "r²SCAN", "starting_structure": "a calculated one from the Materials Project"}, "values": {"gap_slope_with_pressure_meV_per_GPa": 55.9, "gap_slope_with_log_volume_eV": -3.37, "least_direct_gap_slope_with_log_volume_eV": -3.44, "hydrostatic_bulk_modulus_GPa": 60.3}, "ground_state": {"method": "r²SCAN", "program": "our DFT code", "energy_above_hull_meV_per_atom": 0, "band_gap_eV": 6.9, "magnetic_order_without_4f_moments": "none"}, "notes_on_the_results": {"notes": ["With 2% less and more volume (steps of 0.02 in ln V), and the shape and atoms relaxed, the pressure changes by +1.25 and −1.16 GPa, which is a bulk modulus of 60.3 GPa. Each 1% of volume changes a by 0.27%, b by 0.32% and c by 0.47%, and the angles too.", "The r²SCAN gap changes by +67 meV when squeezed and by −68 meV when stretched, so dE/d ln V is −3.37 eV and dE/dP is 55.9 meV per GPa.", "The least direct gap changes by +67 meV when squeezed and by −71 meV when stretched, so its dE/d ln V is −3.44 eV and its dE/dP is 57.1 meV per GPa.", "The remaining notes are on the crystal's structure and ground state.", "Learned potentials relaxed some other structures of this formula and put them higher, and DFT didn't calculate them, so one may still be lower."]}, "run_times": {"this_property": ["Our DFT code, r²SCAN relaxation in a fixed cell, 9 runs (36 atoms, 96 k-points): from 19 s (4 steps) to 56 s (8 steps) on 16 vCPUs (AMD EPYC), summing to 5.7 min.", "Our DFT code, r²SCAN single point with band energies, 3 runs (36 atoms, 24 k-points, bands at 51 k-points): 10 to 17 s each on 16 vCPUs (AMD EPYC), summing to 44 s.", "Together these used 1.7 vCPU-hours."]}}